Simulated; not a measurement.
{"formula": "YHf2Sn", "space_group": "Cmcm", "property": "magnetic moments under pressure", "method": {"name": "r²SCAN, from cells of slightly less and more volume with the shape and atoms relaxed, at 0 K", "program": "dft", "known_error": "In our tests of r²SCAN on three strongly magnetic metals, the net moment's fall with pressure was within 12% of the measured one in two of them, but three times too small in YFe₂, and in 29 crystals whose d ln m/d ln V was 1 or more, another meta-GGA found no magnetic order in half, and typically differed by a factor of two in the rest."}, "notes": ["The values leave out spin–orbit coupling."], "caution": "The crystal's structure or ground state is in some doubt; see the notes after the results.", "structure": {"cell": {"a": 4.369, "b": 21.06, "c": 4.383}, "sites": [["Y", "4c", 0, 0.1894, 0.25], ["Hf", "4c", 0, 0.5501, 0.25], ["Hf", "4c", 0, 0.9484, 0.25], ["Sn", "4c", 0, 0.3414, 0.25]], "relaxed_in": "r²SCAN", "starting_structure": "a guess, made by putting other elements into another crystal's structure, and relaxing or resizing it with learned potentials"}, "values": {"log_moment_slope_with_log_volume": -0.11, "hydrostatic_bulk_modulus_GPa": 85.0}, "ground_state": {"method": "r²SCAN", "program": "dft", "energy_above_hull_meV_per_atom": 0, "magnetic_order": "ferromagnetic", "kind_of_order_is_decided_in_this_method": false}, "notes_on_the_results": {"notes": ["With 2% less and more volume (steps of 0.02 in ln V), and the shape and atoms relaxed, in the same magnetic order, the pressure changes by +1.77 and −1.63 GPa, which is a bulk modulus of 85.0 GPa. Each 1% of volume changes a by 0.35%, b by 0.30% and c by 0.35%.", "The integral of the spin density's size, which is 0.05 μB per atom, changes by +0.42% when squeezed and by −0.04% when stretched, so d ln m/d ln V is −0.11. The net moment changes by +0.001 and −0.001 μB per formula unit.", "The remaining notes are on the crystal's structure and ground state.", "The magnetic order is undecided, since the lowest states are too close to rank with confidence. DFT often gives a metal weak moments that the real one lacks, so this one's may not be real."]}, "run_times": {"this_property": ["r²SCAN relaxation in a fixed cell, 6 runs (8 atoms, 480 k-points, spin-polarised): from 25 s (1 step) to 63 s (4 steps) on 16 vCPUs (AMD EPYC), summing to 4.8 min."]}}